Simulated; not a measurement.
{"formula": "KPbMnBr5", "space_group": "C2/c", "property": "effective masses", "method": {"name": "r²SCAN+U+rVV10 without spin–orbit coupling or phonons, as the bare bands' conductivity masses, averaged over each edge's carriers at 300 K", "program": "The DFT code and BoltzTraP2 26.3.1", "known_error": "We have no test on magnets, whose masses depend strongly on the functional and the U."}, "notes": ["A carrier's mass is the harmonic mean over directions.", "The distance to the next band is the least at one k-point, among the states within 0.1 eV of the edge.", "Spin–orbit coupling on its heavy atoms can change the masses markedly.", "The moments are held in their order, which a real crystal may have lost at 300 K. Another order, even of nearly the same energy, can halve or double a heavy mass.", "These masses can depend strongly on the U, and with the same U two codes differed by a quarter in one of our tests. Real carriers in such a crystal may hop as small polarons, which are left out.", "Coordinates of k are in the reciprocal axes of the conventional cell.", "The remaining notes are on the crystal's structure and ground state.", "In our tests on five chlorides and bromides, the gap in r²SCAN with a U was up to 1.5 eV too narrow.", "With spin–orbit coupling a gap in r²SCAN+U+rVV10 is usually too narrow, so it needn't be nearer the real one than the gap without.", "r²SCAN+U+rVV10 can choose the wrong magnetic order, or give one to a crystal that really has none."], "values": {"electron_mass_mₑ": 2.8, "electron_masses_by_direction_mₑ": {"at 5° from the normal to the ab plane": 2.0, "at 5° from a": 3.4, "along b": 3.8}, "electron_density_of_states_mass_mₑ": 2.9, "effective_density_of_conduction_states_at_300_K_per_cm3": 1.3e+20, "conduction_bottom_at": "Γ", "distance_to_the_next_conduction_band_of_its_spin_eV": 0.1, "hole_mass_mₑ": 2.0, "hole_masses_by_direction_mₑ": {"at 4° from c": 0.78, "along b": 8.9, "at 4° from the normal to the bc plane": 12}, "hole_density_of_states_mass_mₑ": 3.3, "effective_density_of_valence_states_at_300_K_per_cm3": 1.5e+20, "valence_top_at": "zone-boundary point k = (0, 1, 0)", "distance_to_the_next_valence_band_of_its_spin_eV": 0.2}, "structure": {"cell": {"a": 9.426, "b": 12.776, "c": 10.286, "beta": 112.99}, "sites": [["K", "4e", 0, 0.3592, 0.25], ["Pb", "4a", 0, 0, 0], ["Mn", "4e", 0, 0.6831, 0.25], ["Br", "4e", 0, 0.1083, 0.25], ["Br", "8f", 0.1382, 0.2083, 0.6337], ["Br", "8f", 0.1693, 0.4333, 0.9499]], "relaxed_in": "r²SCAN+U+rVV10 (U = 1.7 eV on Mn)", "starting_structure": "a calculated one from the Alexandria database"}, "ground_state": {"method": "r²SCAN+U+rVV10", "program": "dft", "energy_above_hull_meV_per_atom": 74, "magnetic_order": "antiferromagnetic"}, "run_times": {"this_property": ["r²SCAN+U+rVV10 single point with band energies, 5 runs (16 atoms, 84 k-points, spin-polarised): from 46 s (bands at 33 k-points) to 5.8 min (bands at 320 k-points) on 16 vCPUs (Intel Xeon), summing to 16 min.", "BoltzTraP2, band interpolation and Boltzmann transport (16 atoms, 12 bands, 489 irreducible k-points): 5 s on 4 vCPUs (AMD EPYC).", "Together these used 4.3 vCPU-hours."]}}